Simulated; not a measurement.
{"formula": "Mg", "space_group": "P6_3/mmc", "property": "the elastic constants, and the bulk, shear and Young's moduli", "method": {"name": "small strains, starting from the crystal as relaxed in r²SCAN", "program": "VASP 6.6.1", "run_in": "r²SCAN", "as_run": ["VASP strained the relaxed crystal, in r²SCAN."], "in_general": "The cell is strained slightly along each independent direction, its atoms are relaxed, and the elastic constants are read from the stresses, in the ground state's own method and magnetic order. The moduli are Hill's means for a dense polycrystal at 0 K. They say how a perfect crystal gives at first, and nothing of when it yields or breaks. Our DFT code, VASP or ABINIT gives the forces and stresses, and our own scripts fit the constants to them. Outside our DFT code they also relax the atoms, and they correct VASP's stress for its cutoff."}, "notes": ["VASP strained the relaxed crystal, in r²SCAN."], "structure": {"cell": {"a": 3.161, "c": 5.185}, "sites": [["Mg", "2c", "1/3", "2/3", 0.25]], "relaxed_in": "r²SCAN", "starting_structure": "a measured one from the Crystallography Open Database"}, "values": {"bulk_modulus_in_GPa": 41, "shear_modulus_in_GPa": 23, "Young's_modulus_in_GPa": 57}, "notes_on_the_results": {"notes": ["Elastic constants in GPa (atoms relaxed under strains of about 2%, x along a and y in the plane of a and b): C₁₁ = 72.3, C₁₂ = 31.0, C₁₃ = 21.2, C₃₃ = 73.8, C₄₄ = 22.3.", "A polycrystal, by Hill's mean: bulk modulus 40.5 GPa, shear modulus 22.6 GPa, Young's modulus 57.2 GPa, Poisson's ratio 0.26."]}, "run_times": {"this_calculation": ["The learned potential PET-OMat, finite-difference Hessian to precondition DFT's relaxation, 4 runs (2 atoms): 1 to 11 s each on 4 vCPUs (AMD EPYC), summing to 23 s.", "VASP, r²SCAN relaxation in a fixed cell for the elastic constants, 2 runs (2 atoms, 10,816 k-points, 1 step): 28 to 37 s each on 16 vCPUs.", "VASP, r²SCAN relaxation in a fixed cell for the elastic constants, 2 runs (2 atoms, 10,816 k-points): 4.0 min (2 steps) and 4.4 min (3 steps) on 32 vCPUs (AMD EPYC).", "Together these used 4.8 vCPU-hours."]}}